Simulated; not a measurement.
{"formula": "NiCuSn", "space_group": "P4_2/mmc", "property": "Bader charges", "method": {"name": "r²SCAN, with Bader's analysis of the density", "program": "our DFT code", "known_error": "In our tests on over 100 crystals, our DFT code's and VASP's mean charges of an element differed by 0.01 e in the median, and by about 0.3 e at most, in perchlorates, where our DFT code's match a calculation with all the electrons."}, "notes": ["A Bader charge is not an oxidation state: in a salt it's usually smaller, and in an alloy it also counts how the atoms share the space.", "Our own script averages the atoms' charges, and gives any maximum of the density on a bond between two like atoms of a non-metal or metalloid to those atoms.", "Electrons between the atoms, as in an electride, count as an atom's unless the density has a maximum there.", "The values leave out spin–orbit coupling."], "values": {"mean_charges_e": {"Ni": -0.34, "Cu": -0.06, "Sn": 0.4}, "mean_basin_volumes_Å3": {"Ni": 12.6, "Cu": 15.0, "Sn": 20.9}}, "structure": {"cell": {"a": 4.246, "c": 5.374}, "sites": [["Ni", "2e", 0, 0, 0.25], ["Cu", "2c", 0, 0.5, 0], ["Sn", "2d", 0, 0.5, 0.5]], "relaxed_in": "r²SCAN", "starting_structure": "a calculated one from the Alexandria database"}, "ground_state": {"method": "r²SCAN", "program": "our DFT code", "energy_above_hull_meV_per_atom": 92, "magnetic_order": "none"}, "run_times": {"this_property": ["Our DFT code, r²SCAN single point with Bader charges (6 atoms, 864 k-points): 21 s on 4 vCPUs (Intel Xeon)."]}}